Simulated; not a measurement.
{"formula": "C11H10N2O5S", "space_group": "P-1", "property": "band gap", "method": {"name": "HSE06, without phonons or spin–orbit coupling, but for the values that name the coupling", "program": "dft", "known_error": "In our tests on crystals of molecules or rare-gas atoms, HSE06's gap was 2 to 4.6 eV narrower than our G₀W₀'s and 3.8 narrower than one measured band gap, though 0.3 above one edge of absorption."}, "notes": ["Coordinates of k are in the reciprocal axes of the conventional cell."], "structure": {"cell": {"a": 6.715, "b": 9.421, "c": 9.528, "alpha": 80.79, "beta": 73.76, "gamma": 87.8}, "sites": [["C", "2i", 0.0118, 0.4024, 0.2049], ["C", "2i", 0.0123, 0.742, 0.8377], ["C", "2i", 0.0722, 0.6719, 0.2769], ["C", "2i", 0.0942, 0.414, 0.6362], ["C", "2i", 0.1008, 0.9361, 0.6463], ["C", "2i", 0.1223, 0.5461, 0.6741], ["C", "2i", 0.1711, 0.1526, 0.1733], ["C", "2i", 0.1763, 0.4916, 0.1183], ["C", "2i", 0.2067, 0.6249, 0.1533], ["C", "2i", 0.2536, 0.0889, 0.0314], ["C", "2i", 0.4127, 0.1608, 0.7764], ["H", "2i", 0.0377, 0.7283, 0.9473], ["H", "2i", 0.0956, 0.7766, 0.3035], ["H", "2i", 0.2018, 0.9983, 0.5485], ["H", "2i", 0.2028, 0.3801, 0.5401], ["H", "2i", 0.2814, 0.455, 0.0221], ["H", "2i", 0.3, 0.2119, 0.1861], ["H", "2i", 0.2854, 0.1222, 0.7426], ["H", "2i", 0.3337, 0.693, 0.0835], ["H", "2i", 0.4748, 0.2608, 0.7066], ["H", "2i", 0.466, 0.9198, 0.2275], ["O", "2i", 0.2465, 0.9645, 0.0168], ["O", "2i", 0.2957, 0.6274, 0.5804], ["O", "2i", 0.3352, 0.1963, 0.9233], ["O", "2i", 0.4529, 0.6539, 0.7789], ["O", "2i", 0.4696, 0.1737, 0.4567], ["N", "2i", 0.0928, 0.0446, 0.3036], ["N", "2i", 0.1859, 0.8267, 0.7298], ["S", "2i", 0.3899, 0.7352, 0.6592]], "relaxed_in": "r²SCAN+rVV10", "starting_structure": "a measured one from the Crystallography Open Database"}, "values": {"band_gap_eV": 5.3, "gap_type": "indirect", "valence_top_at": "zone-boundary point k = (0.5, 0, 0)", "conduction_bottom_at": "zone-boundary point k = (0, 0.5, 0.5)", "least_direct_gap_eV": 5.35, "least_direct_gap_at": "zone-boundary point k = (0, 0.5, 0.5)", "band_gap_with_spin_orbit_eV": 5.3}, "ground_state": {"method": "r²SCAN+rVV10", "program": "dft", "energy_above_hull_meV_per_atom": 301, "band_gap_eV": 4.4, "magnetic_order": "none"}, "notes_on_the_results": {"notes": ["Spin–orbit coupling doesn't change the gap in r²SCAN on this structure, and so is taken not to change HSE06's."]}, "run_times": {"this_property": ["HSE06 single point with band energies (58 atoms, 12 k-points, bands at 7 k-points): 39 s on 16 vCPUs (Intel Xeon).", "r²SCAN single point, 2 runs (58 atoms): 12 s (24 k-points) and 26 s (80 k-points) on 16 vCPUs (Intel Xeon).", "r²SCAN single point with band energies, 3 runs (58 atoms, 24 k-points): from 15 s (bands at 15 k-points) to 44 s (bands at 53 k-points) on 16 vCPUs (Intel Xeon), summing to 95 s.", "r²SCAN+SOC single point with band energies (58 atoms, 24 k-points, with a search for the band edges over many further k-points): 34 s on 16 vCPUs (Intel Xeon).", "Together these used 55 vCPU-minutes.", "Of these, the runs added for a study of the band edges with spin–orbit coupling (methods run: r²SCAN, r²SCAN+SOC) used 45 vCPU-minutes.", "A calculation may also rest on runs that weren't added for it."]}}